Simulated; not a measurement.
{"formula": "Ca2MnWO6", "space_group": "P2_1/c", "property": "infrared spectrum", "method": {"name": "r²SCAN+U (U = 1.7 eV on Mn and 3 eV on W), from the harmonic vibrations at Γ and the Born charges, with those charges from Berry phases, and with the electronic permittivity in HSE06", "program": "dft", "known_error": "In our tests of r²SCAN on 200 measured infrared and Raman lines of 41 crystals, half of the frequencies were within 1.6% and nine in ten within 7%, soft ones worst, but no intensity was compared with a measurement; none of those tests was on a magnet."}, "notes": ["By symmetry, the optical modes are 12Ag + 12Bg, seen in Raman spectra alone; and 17Au + 16Bu, seen in infrared spectra alone.", "Only a few kinds of bond are examined in naming a mode's motion, so it may also stretch others.", "The lines are at their harmonic, transverse frequencies. Stability away from Γ wasn't calculated. Intensities are areas, averaged over directions and for a mole of the formula as it's written. A relative one has the largest as 100, and is null where symmetry forbids the line. Brackets give the direction of the field that is absorbed. Only the main shares of the kinetic energy are given.", "The values leave out spin–orbit coupling.", "The remaining notes are on the crystal's structure and ground state.", "In our tests on oxides of divalent Mn or Ni, the gap in r²SCAN with a U was mostly too narrow, by up to 1.8 eV.", "r²SCAN+U can choose the wrong magnetic order, or give one to a crystal that really has none."], "caution": "Some of these results are doubtful; see the notes after them.", "structure": {"cell": {"a": 5.446, "b": 5.668, "c": 9.487, "beta": 124.69}, "sites": [["Ca", "4e", 0.2319, 0.0572, 0.7468], ["Mn", "2a", 0, 0, 0], ["W", "2d", 0.5, 0, 0.5], ["O", "4e", 0.1656, 0.1862, 0.4521], ["O", "4e", 0.2611, 0.7186, 0.4415], ["O", "4e", 0.3673, 0.0386, 0.2651]], "relaxed_in": "r²SCAN+U (U = 1.7 eV on Mn and 3 eV on W)", "starting_structure": "a calculated one from the Materials Project"}, "values": {"infrared_active_lines": 33, "strongest_line_cm-1": 564, "its_intensity_km_per_mol": 1224, "total_intensity_km_per_mol": 10878, "highest_polar_longitudinal_frequency_cm-1": 746, "lines": [{"frequency_cm-1": 81, "symmetry": "Au (∥ b)", "relative_intensity": 0, "raman_active": false, "kinetic_energy": "W 60%, O 21%, Ca 16%", "motion": "shifts WO₆ groups"}, {"frequency_cm-1": 97, "symmetry": "Bu (⊥ b)", "relative_intensity": 5, "raman_active": false, "kinetic_energy": "W 65%, O 19%", "motion": "shifts WO₆ groups"}, {"frequency_cm-1": 126, "symmetry": "Au (∥ b)", "relative_intensity": 0, "raman_active": false, "kinetic_energy": "W 60%, Mn 28%", "motion": "shifts WO₆ groups"}, {"frequency_cm-1": 136, "symmetry": "Au (∥ b)", "relative_intensity": 5, "raman_active": false, "kinetic_energy": "Ca 51%, Mn 29%"}, {"frequency_cm-1": 142, "symmetry": "Bu (⊥ b)", "relative_intensity": 25, "raman_active": false, "kinetic_energy": "Ca 44%, Mn 28%, O 25%"}, {"frequency_cm-1": 148, "symmetry": "Bu (⊥ b)", "relative_intensity": 24, "raman_active": false, "kinetic_energy": "Ca 39%, Mn 33%, O 17%"}, {"frequency_cm-1": 149, "symmetry": "Ag", "relative_intensity": null, "raman_active": true, "kinetic_energy": "O 75%, Ca 25%", "motion": "turns WO₆ groups"}, {"frequency_cm-1": 159, "symmetry": "Bg", "relative_intensity": null, "raman_active": true, "kinetic_energy": "O 53%, Ca 47%"}, {"frequency_cm-1": 159, "symmetry": "Au (∥ b)", "relative_intensity": 8, "raman_active": false, "kinetic_energy": "Ca 47%, Mn 38%"}, {"frequency_cm-1": 161, "symmetry": "Ag", "relative_intensity": null, "raman_active": true, "kinetic_energy": "Ca 68%, O 32%"}, {"frequency_cm-1": 183, "symmetry": "Au (∥ b)", "relative_intensity": 22, "raman_active": false, "kinetic_energy": "Mn 58%, O 20%"}, {"frequency_cm-1": 186, "symmetry": "Ag", "relative_intensity": null, "raman_active": true, "kinetic_energy": "Ca 93%"}, {"frequency_cm-1": 191, "symmetry": "Bu (⊥ b)", "relative_intensity": 70, "raman_active": false, "kinetic_energy": "O 41%, Ca 25%, Mn 24%"}, {"frequency_cm-1": 198, "symmetry": "Bu (⊥ b)", "relative_intensity": 13, "raman_active": false, "kinetic_energy": "Mn 55%, Ca 31%"}, {"frequency_cm-1": 199, "symmetry": "Bg", "relative_intensity": null, "raman_active": true, "kinetic_energy": "Ca 56%, O 44%"}, {"frequency_cm-1": 200, "symmetry": "Au (∥ b)", "relative_intensity": 0, "raman_active": false, "kinetic_energy": "O 64%, Ca 15%", "motion": "bends WO₆ groups"}, {"frequency_cm-1": 204, "symmetry": "Bu (⊥ b)", "relative_intensity": 42, "raman_active": false, "kinetic_energy": "Mn 66%, O 20%"}, {"frequency_cm-1": 212, "symmetry": "Au (∥ b)", "relative_intensity": 0, "raman_active": false, "kinetic_energy": "Ca 42%, Mn 40%"}, {"frequency_cm-1": 218, "symmetry": "Bg", "relative_intensity": null, "raman_active": true, "kinetic_energy": "O 83%, Ca 17%", "motion": "turns WO₆ groups"}, {"frequency_cm-1": 218, "symmetry": "Bg", "relative_intensity": null, "raman_active": true, "kinetic_energy": "Ca 63%, O 37%"}, {"frequency_cm-1": 230, "symmetry": "Au (∥ b)", "relative_intensity": 33, "raman_active": false, "kinetic_energy": "Mn 40%, Ca 22%, O 19%"}, {"frequency_cm-1": 237, "symmetry": "Bu (⊥ b)", "relative_intensity": 2, "raman_active": false, "kinetic_energy": "Ca 35%, Mn 24%, O 22%"}, {"frequency_cm-1": 258, "symmetry": "Bg", "relative_intensity": null, "raman_active": true, "kinetic_energy": "Ca 74%, O 26%"}, {"frequency_cm-1": 258, "symmetry": "Ag", "relative_intensity": null, "raman_active": true, "kinetic_energy": "O 76%, Ca 24%", "motion": "turns WO₆ groups"}, {"frequency_cm-1": 260, "symmetry": "Ag", "relative_intensity": null, "raman_active": true, "kinetic_energy": "Ca 74%, O 26%"}, {"frequency_cm-1": 264, "symmetry": "Au (∥ b)", "relative_intensity": 8, "raman_active": false, "kinetic_energy": "O 69%, Ca 20%", "motion": "bends WO₆ groups"}, {"frequency_cm-1": 274, "symmetry": "Bu (⊥ b)", "relative_intensity": 8, "raman_active": false, "kinetic_energy": "O 54%, W 26%", "motion": "bends WO₆ groups"}, {"frequency_cm-1": 288, "symmetry": "Au (∥ b)", "relative_intensity": 16, "raman_active": false, "kinetic_energy": "O 70%, Ca 16%", "motion": "bends WO₆ groups"}, {"frequency_cm-1": 293, "symmetry": "Bg", "relative_intensity": null, "raman_active": true, "kinetic_energy": "O 65%, Ca 35%", "motion": "turns WO₆ groups"}, {"frequency_cm-1": 302, "symmetry": "Bu (⊥ b)", "relative_intensity": 7, "raman_active": false, "kinetic_energy": "O 67%, Ca 21%", "motion": "bends WO₆ groups"}, {"frequency_cm-1": 307, "symmetry": "Au (∥ b)", "relative_intensity": 50, "raman_active": false, "kinetic_energy": "O 61%, W 21%", "motion": "bends WO₆ groups"}, {"frequency_cm-1": 316, "symmetry": "Ag", "relative_intensity": null, "raman_active": true, "kinetic_energy": "O 86%", "motion": "turns WO₆ groups"}, {"frequency_cm-1": 326, "symmetry": "Bu (⊥ b)", "relative_intensity": 52, "raman_active": false, "kinetic_energy": "O 53%, W 21%, Mn 17%", "motion": "bends WO₆ groups"}, {"frequency_cm-1": 328, "symmetry": "Au (∥ b)", "relative_intensity": 41, "raman_active": false, "kinetic_energy": "O 66%, Ca 19%", "motion": "bends WO₆ groups"}, {"frequency_cm-1": 345, "symmetry": "Bu (⊥ b)", "relative_intensity": 46, "raman_active": false, "kinetic_energy": "O 79%", "motion": "bends WO₆ groups"}, {"frequency_cm-1": 354, "symmetry": "Bu (⊥ b)", "relative_intensity": 100, "raman_active": false, "kinetic_energy": "O 76%", "motion": "bends WO₆ groups"}, {"frequency_cm-1": 402, "symmetry": "Au (∥ b)", "relative_intensity": 15, "raman_active": false, "kinetic_energy": "O 75%", "motion": "bends WO₆ groups"}, {"frequency_cm-1": 408, "symmetry": "Ag", "relative_intensity": null, "raman_active": true, "kinetic_energy": "O 98%", "motion": "bends WO₆ groups"}, {"frequency_cm-1": 424, "symmetry": "Bu (⊥ b)", "relative_intensity": 3, "raman_active": false, "kinetic_energy": "O 84%", "motion": "bends WO₆ groups"}, {"frequency_cm-1": 427, "symmetry": "Bg", "relative_intensity": null, "raman_active": true, "kinetic_energy": "O 97%", "motion": "bends WO₆ groups"}, {"frequency_cm-1": 451, "symmetry": "Au (∥ b)", "relative_intensity": 3, "raman_active": false, "kinetic_energy": "O 89%", "motion": "bends WO₆ groups"}, {"frequency_cm-1": 451, "symmetry": "Ag", "relative_intensity": null, "raman_active": true, "kinetic_energy": "O 100%", "motion": "bends WO₆ groups"}, {"frequency_cm-1": 464, "symmetry": "Ag", "relative_intensity": null, "raman_active": true, "kinetic_energy": "O 100%", "motion": "bends WO₆ groups"}, {"frequency_cm-1": 467, "symmetry": "Bg", "relative_intensity": null, "raman_active": true, "kinetic_energy": "O 98%", "motion": "bends WO₆ groups"}, {"frequency_cm-1": 481, "symmetry": "Bg", "relative_intensity": null, "raman_active": true, "kinetic_energy": "O 100%", "motion": "bends WO₆ groups"}, {"frequency_cm-1": 558, "symmetry": "Bu (⊥ b)", "relative_intensity": 30, "raman_active": false, "kinetic_energy": "O 96%", "motion": "stretches W–O antisymmetrically"}, {"frequency_cm-1": 564, "symmetry": "Au (∥ b)", "relative_intensity": 100, "raman_active": false, "kinetic_energy": "O 97%", "motion": "stretches W–O antisymmetrically"}, {"frequency_cm-1": 570, "symmetry": "Ag", "relative_intensity": null, "raman_active": true, "kinetic_energy": "O 100%", "motion": "stretches W–O antisymmetrically"}, {"frequency_cm-1": 576, "symmetry": "Bu (⊥ b)", "relative_intensity": 84, "raman_active": false, "kinetic_energy": "O 97%", "motion": "stretches W–O antisymmetrically"}, {"frequency_cm-1": 581, "symmetry": "Ag", "relative_intensity": null, "raman_active": true, "kinetic_energy": "O 100%", "motion": "stretches W–O antisymmetrically"}, {"frequency_cm-1": 585, "symmetry": "Au (∥ b)", "relative_intensity": 2, "raman_active": false, "kinetic_energy": "O 94%", "motion": "stretches W–O antisymmetrically"}, {"frequency_cm-1": 585, "symmetry": "Bg", "relative_intensity": null, "raman_active": true, "kinetic_energy": "O 100%", "motion": "stretches W–O antisymmetrically"}, {"frequency_cm-1": 591, "symmetry": "Bu (⊥ b)", "relative_intensity": 75, "raman_active": false, "kinetic_energy": "O 95%", "motion": "stretches W–O antisymmetrically"}, {"frequency_cm-1": 606, "symmetry": "Au (∥ b)", "relative_intensity": 0, "raman_active": false, "kinetic_energy": "O 91%", "motion": "stretches W–O antisymmetrically"}, {"frequency_cm-1": 698, "symmetry": "Bg", "relative_intensity": null, "raman_active": true, "kinetic_energy": "O 98%", "motion": "stretches W–O antisymmetrically"}, {"frequency_cm-1": 793, "symmetry": "Bg", "relative_intensity": null, "raman_active": true, "kinetic_energy": "O 100%", "motion": "stretches W–O symmetrically"}, {"frequency_cm-1": 799, "symmetry": "Ag", "relative_intensity": null, "raman_active": true, "kinetic_energy": "O 100%", "motion": "stretches W–O symmetrically"}]}, "ground_state": {"method": "r²SCAN+U", "program": "dft", "energy_above_hull_meV_per_atom": 0, "magnetic_order": "antiferromagnetic"}, "notes_on_the_results": {"notes": ["The field's k-mesh was a little too coarse. So HSE06's response is corrected by half of the change that PBEsol+U shows from that mesh to a converged one, since HSE06's electronic permittivity changed by about that share in our tests. Uncorrected, the mean electronic permittivity is 4.37. In our tests HSE06's electronic permittivity was 5% below the measured one in MnO, and 7 to 25% below PBEsol+U's in four oxides.", "The second strongest line, at 354 cm⁻¹, is 100% as strong as the strongest, so a small error could make them change places.", "The Born charges, as means over directions and each element's atoms, are 2.46 for Ca, 2.80 for Mn, 7.61 for W and −2.56 for O. A line's dipole needn't follow from the mean Born charges, since their principal values run from −4.32 to −1.62 for O.", "The remaining notes are on the crystal's structure and ground state.", "Learned potentials relaxed some other structures of this formula and put them higher, and DFT didn't calculate them, so one may still be lower."]}, "run_times": {"this_property": ["r²SCAN+U finite-difference Γ-point phonons with their ground state (40 atoms, 32 k-points, spin-polarised): 65 min on 16 vCPUs (AMD EPYC).", "r²SCAN+U single point with Berry-phase polarisation, 31 runs (40 atoms, 45 k-points, spin-polarised): 2.6 to 9.8 min each on 16 vCPUs, summing to 2.7 h.", "HSE06 single point (40 atoms, 12 k-points, spin-polarised): 73 s on 16 vCPUs (AMD EPYC).", "HSE06 DFPT permittivity and Born charges with their ground state (40 atoms, 12 k-points, spin-polarised): 50 min on 32 vCPUs (AMD EPYC).", "PBEsol+U single point, 2 runs (40 atoms, spin-polarised): 15 s (24 k-points) and 31 s (80 k-points) on 16 vCPUs (AMD EPYC).", "PBEsol+U single point with band energies, 2 runs (40 atoms, 80 k-points, spin-polarised): 44 s (bands at 13 k-points) and 63 s (bands at 61 k-points) on 16 vCPUs (AMD EPYC).", "PBEsol+U DFPT permittivity and Born charges with their ground state, 2 runs (40 atoms, spin-polarised): 5.6 min (12 k-points) and 15 min (32 k-points, 128-point k-mesh for the field's response in a reduced basis) on 16 vCPUs (AMD EPYC).", "Together these used 94 vCPU-hours."]}}